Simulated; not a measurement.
{"formula": "ScPtCu2", "space_group": "I4/mmm", "property": "orbital make-up of the electronic states", "method": {"name": "r²SCAN, with Löwdin's projections of the states", "program": "our DFT code", "known_error": "In our tests on 61 crystals, our DFT code and VASP agreed within 0.05 eV on a centre and 1 point on a share nine times in ten, but another choice of orbitals often changes a share by 10 to 60% of itself, and typically moves a centre by 0.1 eV, or by 0.3 for an early metal's d and 0.7 for a metal's p."}, "notes": ["Our DFT code projects the states on free atoms' orbitals, made orthogonal by Löwdin's method, and our own script averages over energy, so counts and shares are approximate.", "A shell's centre is the mean energy of the middle 80% of its filled states, over all its element's atoms, and its marks are the means around their 10% and 90% points. Its count includes its share of the bonds, so a formally empty shell has one too.", "Energies are from the Fermi level, and states are counted down to −12 eV, or −17 for Sc 3d. A shell may have gaps between its marks, so its centre is a mean and needn't be a level. Weight in a distant band can pull a mark far out, and the centre too.", "Densities of states are of both spins, and are converged to about 5%, except beside narrow peaks and in dips. Those at the Fermi level are averaged over about 0.1 eV, so beside a steep edge they take in its tail.", "The d shell of Sc is wide enough to take in part of the neighbours' states, so its weight in the filled states and at the Fermi level can be too high.", "These states are calculated without spin–orbit coupling, which would split Pt 5d."], "caution": "Some of these results are doubtful; see the notes after them.", "values": {"filled_shells": {"Sc 3d": {"electrons_per_atom": 2.0, "centre_eV": -3.05, "lower_mark_eV": -5.5, "upper_mark_eV": -0.5}, "Pt 5d": {"electrons_per_atom": 9.1, "centre_eV": -3.83, "lower_mark_eV": -5.3, "upper_mark_eV": -1.9}, "Cu 3d": {"electrons_per_atom": 9.7, "centre_eV": -3.04, "lower_mark_eV": -4.5, "upper_mark_eV": -2.0}}, "states_at_the_fermi_level_per_eV_per_atom": 0.4, "mean_states_per_eV_per_atom_in_ranges_from_the_fermi_level": {"−1.5 to 0 eV": 0.37, "−0.3 to 0 eV": 0.37, "0 to 0.3 eV": 0.36, "0 to 1.5 eV": 0.35}, "shares_at_the_fermi_level_percent": {"Sc 3d": 29, "Cu 3d": 12, "Pt 5d": 8, "the rest": 51}, "states_at_the_fermi_level_per_eV_per_atom_of_its_element": {"Sc 3d": 0.46, "Pt 5d": 0.13, "Cu 3d": 0.092}}, "structure": {"cell": {"a": 3.804, "c": 7.97}, "sites": [["Sc", "2a", 0, 0, 0], ["Pt", "2b", 0, 0, 0.5], ["Cu", "4d", 0, 0.5, 0.25]], "relaxed_in": "r²SCAN", "starting_structure": "a calculated one from the Alexandria database"}, "ground_state": {"method": "r²SCAN", "program": "our DFT code", "energy_above_hull_meV_per_atom": 40, "magnetic_order": "none"}, "notes_on_the_results": {"notes": ["Within 1.5 eV of the Fermi level the density of states, per eV and atom and averaged over about 0.1 eV, is highest (0.99) at the lower end of that range. Within 1.5 eV of the Fermi level it is lowest (0.28) at −0.60 eV.", "The rest of the states lies in shells that aren't named, such as most elements' outer s, or in no orbital, as between the atoms. At the Fermi level it is so large that the named shells are a poor description. Most metals' empty p shells aren't projected on, so their neighbours' counts and shares take in part of that weight."]}, "run_times": {"this_property": ["Our DFT code, r²SCAN single point with density of states (4 atoms, 10×10×10 k-mesh, 19×19×19 k-mesh for the density of states): 35 s on 4 vCPUs (Intel Xeon)."]}}